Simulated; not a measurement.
{"formula": "Li2BeSiO4", "space_group": "C222_1", "property": "piezoelectric response", "method": {"name": "r²SCAN, from the Berry phases and stresses of strained cells, the Born charges and the vibrations at Γ, at 0 K", "program": "dft", "known_error": "In our tests of r²SCAN on three crystals like wurtzite, d₃₃ was 2 to 20% from the measured one, and a soft crystal's coefficients, or those whose electrons' and atoms' parts largely cancel, can be much further off."}, "notes": ["The coefficients are the independent ones of one domain, in Voigt's notation, with x along a and y in the plane of a and b. e is for a held strain, and d for a free crystal. Both change sign in the inverted crystal.", "The remaining notes are on the crystal's structure and ground state.", "A real form can lie above another if it is made at high pressure or temperature. DFT can also misrank two forms, as r²SCAN puts rutile above anatase, and hcp Co above bcc.", "The gap in r²SCAN is typically 20 to 30% too narrow, by our tests."], "values": {"largest_longitudinal_e_C_per_m2": 0.17, "largest_longitudinal_d_pC_per_N": 1.1, "largest_shear_d_pC_per_N": 2.1, "size_of_hydrostatic_d_pC_per_N": 0.0, "largest_longitudinal_g_mV_m_per_N": 19.8, "largest_thickness_coupling_k2_percent": 0.3, "largest_shear_thickness_coupling_k2_percent": 0.6, "largest_clamped_film_e31f_C_per_m2": 0.2, "largest_harvesting_figure_GPa": 0.62, "e_C_per_m2": {"e14": 0.2, "e25": 0.17, "e36": 0.08}, "d_pC_per_N": {"d14": 2.1, "d25": 2.0, "d36": 1.7}, "elastic_constants_GPa": {"C11": 196, "C12": 48.0, "C13": 82.4, "C22": 202, "C23": 87.8, "C33": 214, "C44": 93.9, "C55": 86.8, "C66": 48.3}}, "structure": {"cell": {"a": 6.842, "b": 6.903, "c": 6.091}, "sites": [["Li", "4a", 0.1819, 0, 0], ["Li", "4b", 0, 0.3035, 0.25], ["Be", "4a", 0.8193, 0, 0], ["Si", "4b", 0, 0.68, 0.25], ["O", "8c", 0.0307, 0.1861, 0.5332], ["O", "8c", 0.1868, 0.466, 0.7808]], "relaxed_in": "r²SCAN", "starting_structure": "a calculated one from the Materials Project"}, "ground_state": {"method": "r²SCAN", "program": "dft", "energy_above_hull_meV_per_atom": 7, "magnetic_order": "none"}, "notes_on_the_results": {"notes": ["The longitudinal e is largest in size along (x, y, z) = (0.58, 0.58, 0.58), at +0.17 C/m². Of that, −0.02 comes from the electrons with the atoms held, and +0.19 from the atoms' shifts.", "A plate's most nearly longitudinal thickness vibration has a coupling k² of up to 0.3%, with the plate's normal along (x, y, z) = (0.61, 0.61, 0.51). Along it, the static permittivity with the cell held is 6.5, and the stiffness against stretching is 211 GPa. A shear thickness vibration's k² is up to 0.6%, with the normal along (x, y, z) = (0.71, 0.71, 0.00). Its motion is along (x, y, z) = (0.00, 0.00, 1.00), with an e of 0.19 C/m² in size and a stiffness at zero field of 90.4 GPa. The static permittivity along that normal is 7.0.", "In a film that its substrate holds in the plane, the transverse coefficient e₃₁,f, which is the charge on its faces for a stretch in the plane, is up to 0.20 C/m² in size, with the film's normal along a. With that normal, e₃₁,f is −0.20 C/m² for a stretch along (x, y, z) = (0.00, 0.71, −0.71), against +0.20 for one across that. Of the −0.20, +0.03 comes from the electrons with the atoms held, and −0.23 from the atoms' shifts, to which the vibration at 908 cm⁻¹ (62% O and 38% Si, by kinetic energy) gives −0.25. The harvesting figure e₃₁,f²/ε is up to 0.62 GPa, with the normal along (x, y, z) = (0.95, 0.22, 0.21), where the film's relative permittivity is 7.3.", "In size, the largest longitudinal d is 1.1 pC/N, along (x, y, z) = (0.58, 0.58, 0.58). The largest voltage coefficient g of a plate with electrodes on its faces, which is d over the free crystal's permittivity, both along its normal, is 19.8 mV m/N, along (x, y, z) = (0.56, 0.56, 0.62). The largest shear coefficient of any cut is 2.1 pC/N in size, with the field along a, and the shear in the plane normal to the field. The crystal isn't polar, so an equal pressure on all sides gives no polarisation.", "The remaining notes are on the crystal's structure and ground state.", "The crystal lies 7 meV per atom above another structure of this formula, one from the Materials Project in space group Pc."]}, "run_times": {"this_property": ["r²SCAN DFPT Γ-point phonons, permittivity and Born charges with their ground state (16 atoms, 72 k-points, further k-points of its own for the field's response): 30 s on 16 vCPUs (Intel Xeon).", "r²SCAN single point with Berry-phase polarisation, 7 runs (16 atoms, 100 k-points): 15 to 23 s each on 4 vCPUs (Intel Xeon), summing to 2.3 min.", "Together these used 17 vCPU-minutes."]}}